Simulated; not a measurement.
{"formula": "BaAg2Zn", "space_group": "R-3m", "property": "optical response and colour of a metal", "method": {"name": "r²SCAN", "program": "dft", "known_error": "In our tests on 21 metals, its reflectance near 633 nm missed the measured one by 4 percentage points in the median, but by 19 to 28 in copper, TiN and AuAl₂, and in an earlier test by 38 in VN."}, "notes": ["The spectrum is that of independent particles, without local fields or spin–orbit coupling. The free electrons' damping isn't calculated, but taken as 0.1 eV. The transitions between bands are smeared by 0.1 eV, and their lifetimes, which would smooth peaks and dips, are left out.", "A reflectance is a flat surface's at normal incidence, and the colour is that of its mirror reflection in daylight. They and ε are means over polarisations. The film is free-standing and has that mean ε, and the sunlight is AM1.5G. The sphere is far smaller than the wavelength, and a value for a range is a mean over photon energy.", "r²SCAN puts the filled d bands of Ag too high, so any transitions from them begin too low, in a true metal by some tenths of an eV.", "The lowest plasmon is taken as the first energy at which ε₁ rises through zero with an ε₂ under 2, or under 5 if that zero is sharp. The strongest peak of energy loss can lie far higher."], "structure": {"cell": {"a": 4.637, "c": 16.99}, "sites": [["Ba", "3a", 0, 0, 0], ["Ag", "6c", 0, 0, 0.1965], ["Zn", "3b", 0, 0, 0.5]], "relaxed_in": "r²SCAN", "starting_structure": "a calculated one from the Open Quantum Materials Database"}, "values": {"unscreened_plasma_energy_of_free_electrons_eV": 5.03, "least_unscreened_plasma_energy_over_polarisations_eV": 3.1, "polarisation_of_plasmon_and_onset": "across c", "lowest_plasmon_eV": 7.49, "interband_onset_eV": null, "reflectance_percent": {"450 nm": 61, "550 nm": 66, "633 nm": 69, "650 nm": 70}, "permittivity_at_633_nm": {"ε1": -11, "ε2": 7.8}, "interband_ε2": {"0.5 eV": 53, "0.75 eV": 48, "1 eV": 27, "1.25 eV": 18, "1.5 eV": 14, "2 eV": 7.1, "3 eV": 4.0, "5 eV": 3.6}, "plasmonic_quality_−ε1/ε2_at_633_nm": 1.3, "colour_CIELAB": {"L*": 85, "a*": 1, "b*": 5, "C*": 5}, "sunlight_absorbed_by_an_opaque_piece_percent": 31, "daylight_through_a_10_nm_film_percent": 49, "width_of_hyperbolic_range_eV": 0.0, "absorption_of_a_small_sphere_in_water_um2_per_um3": {"400 to 700 nm": 38, "700 to 1350 nm": 5.4}, "mean_interband_ε2_from_800_to_2500_nm": 31}, "ground_state": {"method": "r²SCAN", "program": "dft", "energy_above_hull_meV_per_atom": 45, "magnetic_order": "none"}, "notes_on_the_results": {"notes": ["The free electrons' plasma energy is 5.03 eV (5.8 across c and 3.1 along c). The plasmon is given for light polarised across c, where the crystal conducts best. That polarisation's ε₁ first rises through zero at 3.71 eV, but with an ε₂ of 3.1 that is too damped to count as a plasmon. With such a loss a zero counts only if its width is under a fifth of its energy, and this one's width is 2.47 eV. The lowest zero that is sharp, or has little loss, is the plasmon at 7.49 eV. By axis, the lowest plasmons are: 7.49 eV (a zero at 3.71 eV is too damped) across c and none under 8 eV (a zero at 2.23 eV is too damped) along c.", "Up to 8 eV, the mean ε₂ of the transitions between bands has local peaks of 52 at 0.5 eV and 4.8 at 3.9 eV. For light polarised across c, the ε₂ of the transitions between bands is already over 1 at 0.3 eV, the lowest energy that is looked at, so no onset is given. A clear window, in which it stays under 1 just above the plasmon, is looked for only where the plasmon lies under 5 eV.", "At 633 nm, by axis, ε is −15 + 7.1i across c and −1.3 + 9.3i along c. Depending on the polarisation, it reflects 82% across c and 44% along c, a contrast of 38 points.", "Between 0.5 and 5 eV, a small sphere of it in water absorbs with its most prominent peak at 3.16 eV, where its cross-section for each volume is 131 μm² per μm³ and ε is −3.2 + 1.8i for the polarisation that absorbs most. The sphere's plasmon needs ε₁ near −3.5 and a small ε₂.", "From 4.37 eV to 6.49 eV, ε₁ is negative for one polarisation and positive for another, and that is the widest of several such stretches. But to count as hyperbolic it has to be larger in size than ε₂ in both, and no such range is 0.05 eV wide. Within that stretch it comes nearest at 5.49 eV, where ε is −0.93 + 3.4i across c and 1.4 + 5.0i along c."]}, "run_times": {"this_property": ["r²SCAN single point with independent-particle optics (4 atoms, 675 k-points, 66 bands, k·p interpolation between the k-points): 53 s on 4 vCPUs (Intel Xeon)."]}}